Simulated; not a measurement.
{"formula": "CaPd3O6", "space_group": "Cmmm", "property": "relaxed structure and formation energy", "method": {"name": "r²SCAN", "program": "dft", "known_error": "On oxides and halides in our tests, it missed measured formation enthalpies by 0.07 eV per atom and volumes by 1% on average. Its competing phases and elements may have used one too. Put on one zero, their energies agreed within 0.13 meV per atom in nine of ten, but about one magnetic run in fifty ended in another state."}, "notes": ["A learned potential took the relaxation's first steps, and DFT finished it. No distortion of lower symmetry was looked for, except any that an order of spins or orbitals brings, so the crystal may be unstable against one.", "The hull is built from a list of measured and predicted phases of these elements, in the same method. Most of those were relaxed by a learned potential and then loosely by DFT, which in a few left the potential's cell as it was.", "In our tests the cohesive energies of 22 transition metals missed by 0.4 eV per atom on average, and a compound carries its elements' errors in proportion.", "A label such as Pd1 counts that element's sites, in the structure's order.", "The formation energy is relative to fcc Ca, fcc Pd (ferromagnetic in r²SCAN, unlike the real metal; the moments lower that metal by about 10 meV per Pd atom) and O₂ molecules.", "Our list of phases has no other structure of this formula, so none was compared."], "caution": "Some of these results are doubtful; see the notes after them.", "values": {"formation_energy_eV_per_atom": -1.16, "energy_above_hull_meV_per_atom": 0, "cohesive_energy_eV_per_atom": 4.3, "band_gap_eV": 0.28, "gap_is_direct": false, "least_direct_gap_eV": 0.31, "density_g_per_cm3": 6.5, "volume_Å3_per_atom": 11.63, "magnetic_order": "none", "dimensions_of_bonding": 3, "is_polar": false, "nearest_neighbours_Å": {"Pd–O": 1.98, "Ca–O": 2.31}, "neighbours": {"Ca": "8 O (4 at 2.31 and 4 at 2.50 Å)", "Pd1": "4 O at 1.98 Å [PdO₄ square, angles 83 to 97°]", "Pd2": "6 O (2 at 2.00 and 4 at 2.03 Å) [PdO₆ octahedron, angles 77 to 103°]", "O1": "2 Pd at 2.00 Å (129° apart) and 2 Ca at 2.31 Å", "O2": "3 Pd (1 at 1.98 and 2 at 2.03 Å) and 1 Ca at 2.50 Å"}, "shortest_distances_of_other_pairs_Å": {"Ca–Ca": 3.17, "Pd–Pd": 3.17, "Ca–Pd": 3.5}, "lowest_mixture_of_other_formulas": [{"formula": "Ca2Pd3O8", "space_group": "R-3m", "share_of_atoms": 0.578, "formation_energy_eV_per_atom": -1.432, "structure_is_by_analogy": true}, {"formula": "Pd2O3", "space_group": "Cmmm", "share_of_atoms": 0.333, "formation_energy_eV_per_atom": -0.51, "structure_is_from": "OQMD"}, {"formula": "CaPd3O4", "space_group": "Pm-3n", "share_of_atoms": 0.089, "formation_energy_eV_per_atom": -1.348, "structure_is_from": "the Materials Project"}], "energy_above_that_mixture_meV_per_atom": -42}, "structure": {"cell": {"a": 7.213, "b": 10.159, "c": 3.174}, "sites": [["Ca", "2a", 0, 0, 0], ["Pd", "2b", 0.5, 0, 0], ["Pd", "4f", 0.25, 0.25, 0.5], ["O", "4j", 0, 0.1653, 0.5], ["O", "8p", 0.2052, 0.3711, 0]], "relaxed_in": "r²SCAN", "before_relaxation": {"source": "a calculated one from the Open Quantum Materials Database", "space_group": "Cmmm", "cell": {"a": 7.214, "b": 10.199, "c": 3.213}, "sites": [["Ca", "2a", 0, 0, 0], ["Pd", "2b", 0.5, 0, 0], ["Pd", "4f", 0.25, 0.25, 0.5], ["O", "4j", 0, 0.1623, 0.5], ["O", "8p", 0.2067, 0.3717, 0]]}}, "notes_on_the_results": {"notes": ["With a gap as narrow as this crystal's, r²SCAN can put the wrong valley lowest, as it does in Ge.", "Through its 8 O, Ca shares edges with 2 Ca and 10 Pd. Through its 4 O, Pd1 shares edges with 2 Ca, and corners with 8 Pd (Pd–O–Pd 121°). Through its 6 O, Pd2 shares edges with 4 Ca and 2 Pd, and corners with 6 Pd (Pd–O–Pd 121 to 129°).", "The relaxed crystal is itself among the listed phases, one from OQMD.", "No moments survive from a start with parallel spins.", "The band gap is indirect, from the zone-boundary point k = (0.5, 0.5, 0.5) to a point near k = (0, 0.76, 0.5). The least direct gap lies at the zone-boundary point k = (0, 1, 0.5). Here k is in the reciprocal axes of the conventional cell.", "In r²SCAN, a gap as narrow as this crystal's is often half the real one, or less."]}, "run_times": {"relaxation_and_ground_state": ["The learned potential PET-MAD, first guess at the structure, which DFT may not use (10 atoms): 15 s on 4 vCPUs (AMD EPYC).", "r²SCAN single point, 5 runs (10 atoms): from 5 s (112 k-points, light settings) to 14 s (384 k-points) on 4 vCPUs (AMD EPYC), summing to 50 s.", "r²SCAN relaxation (10 atoms, 150 k-points, 5 steps): 14 s on 4 vCPUs (AMD EPYC).", "r²SCAN single point with band energies (10 atoms, 180 k-points, bands at 189 k-points): 8 s on 16 vCPUs (AMD EPYC).", "r²SCAN single point with band energies (10 atoms, 180 k-points, bands at 32 k-points): 8 s on 4 vCPUs (AMD EPYC).", "Together these used 7.9 vCPU-minutes."]}}